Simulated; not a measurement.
{"formula": "Nb4MoFe", "space_group": "P4/mmm", "property": "plasma frequency and Fermi velocity", "method": {"name": "r²SCAN", "program": "The DFT code and BoltzTraP2 26.3.1", "known_error": "In our tests on 28 metals, its plasma frequencies missed the measured ones by 13% in the median and were mostly too high, most of all in the magnets Fe and FeSn, at 1.7 and 2.6 times the measured."}, "notes": ["BoltzTraP2 interpolated the bands from 288 irreducible k-points. The sums over the Fermi surface are at 300 K, without spin–orbit coupling. The plasma frequency is Drude's, unscreened. All electrons are taken to have one mean free path λ, which isn't calculated. Correlations that make electrons heavier are left out.", "These are the figures of the magnetic order that is given, and can change much with that order.", "The remaining notes are on the crystal's structure and ground state.", "r²SCAN puts the magnetic metals Cr, Fe and Co too low in energy beside many of their compounds, so one that has been made can seem unstable, most of all where that element is among its competing phases.", "r²SCAN can give a metal moments that are too large, or that the real one lacks, and can choose the wrong order."], "structure": {"cell": {"a": 3.203, "c": 9.666}, "sites": [["Nb", "2g", 0, 0, 0.3452], ["Nb", "2h", 0.5, 0.5, 0.1645], ["Mo", "1a", 0, 0, 0], ["Fe", "1d", 0.5, 0.5, 0.5]], "relaxed_in": "r²SCAN", "starting_structure": "a guess, made by putting other elements into a known structure and scaling its cell"}, "values": {"plasma_frequency_eV": 5.14, "rms_fermi_velocity_1e5_m_per_s": 4.91, "resistivity_times_mean_free_path_1e-16_ohm_m2": 10.4, "lowest_plasma_frequency_eV": 3.65, "highest_plasma_frequency_eV": 5.74, "resistivity_times_mean_free_path_along_best_axis_1e-16_ohm_m2": 8.31, "resistivity_times_mean_free_path_along_worst_axis_1e-16_ohm_m2": 20.8}, "ground_state": {"method": "r²SCAN", "program": "dft", "energy_above_hull_meV_per_atom": 39, "magnetic_order": "antiferromagnetic"}, "notes_on_the_results": {"notes": ["The plasma frequency is 5.74 eV in the ab plane and 3.65 along c, with a root mean square of 5.14. On their own k-mesh, these sums have 0.69 states per eV and atom at the Fermi level.", "The resistivity times λ is 8.31 × 10⁻¹⁶ Ω m² in the ab plane and 20.8 along c, with a harmonic mean of 10.4."]}, "run_times": {"this_property": ["r²SCAN single point with band energies, 5 runs (12 atoms, 484 k-points, spin-polarised): from 20 s (bands at 57 k-points) to 50 s (bands at 320 k-points) on 16 vCPUs (AMD EPYC), summing to 3.0 min.", "BoltzTraP2, band interpolation and Boltzmann transport, 3 runs (12 atoms, 30 bands): from 9 s (57 irreducible k-points) to 14 s (288 irreducible k-points) on 4 vCPUs (AMD EPYC), summing to 36 s.", "Together these used 51 vCPU-minutes."]}}